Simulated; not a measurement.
{"formula": "C6H4N4O2Zn", "space_group": "P2_12_12_1", "property": "relaxed structure and formation energy", "method": {"name": "r²SCAN+rVV10", "program": "dft", "known_error": "On molecular and organic crystals with hydrogen in our tests, none with a Hubbard U, it put 14 formation energies 0.1 eV per atom below their measured enthalpies, and made volumes 5% too small, on average. Its competing phases and elements may have used any of our builds. Put on one zero, their energies agreed within 0.13 meV per atom in nine of ten, but about one magnetic run in fifty ended in another state."}, "notes": ["The hull is built from a list of measured and predicted phases of these elements, in the same method. Most of those were relaxed by a learned potential and then loosely by DFT, which in a few left the potential's cell as it was.", "The formation energy leaves out zero-point energy, which matters with so much hydrogen.", "An organic compound can lie far above the hull and still keep, since its bonds change only over high barriers.", "The groups are judged by their atoms' distances, and leave out bonds to metals.", "A label such as C1 counts that element's sites, in the structure's order.", "The formation energy is relative to hcp Zn, graphite, O₂ molecules, N₂ molecules and H₂ molecules.", "Our list of phases has no other structure of this formula, so none was compared.", "r²SCAN makes azides too stable beside N₂. In our tests without dispersion, 11 metal azides all came out below their measured formation enthalpies (Gray and Waddington, 1956, Proc. R. Soc. Lond. A 235, 106), by 0.5 to 1.1 eV for each N₃ group. So an azide can seem stable though the real one would release energy by giving off N₂.", "The gap in r²SCAN+rVV10 is typically 20 to 30% too narrow, by our tests."], "caution": "Some of these results are doubtful; see the notes after them.", "structure": {"cell": {"a": 5.832, "b": 10.124, "c": 12.516}, "sites": [["Zn", "4a", 0.194, 0.1732, 0.012], ["C", "4a", 0.0279, 0.5434, 0.0147], ["C", "4a", 0.0579, 0.6461, 0.6872], ["C", "4a", 0.0556, 0.6113, 0.8037], ["C", "4a", 0.0985, 0.0177, 0.659], ["C", "4a", 0.1876, 0.6372, 0.9838], ["C", "4a", 0.2033, 0.671, 0.8765], ["O", "4a", 0.0882, 0.0889, 0.8713], ["O", "4a", 0.201, 0.7311, 0.6574], ["N", "4a", 0.1266, 0.6889, 0.4275], ["N", "4a", 0.1111, 0.9837, 0.5559], ["N", "4a", 0.1512, 0.6777, 0.3321], ["N", "4a", 0.1788, 0.6652, 0.2423], ["H", "4a", 0.0106, 0.513, 0.0973], ["H", "4a", 0.2116, 0.9671, 0.714], ["H", "4a", 0.1723, 0.2575, 0.3484], ["H", "4a", 0.2021, 0.3191, 0.5436]], "relaxed_in": "r²SCAN+rVV10", "before_relaxation": {"source": "a measured one from the Crystallography Open Database", "space_group": "P2_12_12_1", "cell": {"a": 5.995, "b": 10.54, "c": 12.586}, "sites": [["Zn", "4a", 0.2155, 0.1749, 0.0106], ["C", "4a", 0.0352, 0.5386, 0.0119], ["C", "4a", 0.0351, 0.6497, 0.6876], ["C", "4a", 0.0423, 0.6116, 0.804], ["C", "4a", 0.0965, 0.0168, 0.6598], ["C", "4a", 0.1792, 0.6336, 0.9816], ["C", "4a", 0.1859, 0.6711, 0.8758], ["O", "4a", 0.1085, 0.0954, 0.8694], ["O", "4a", 0.1701, 0.7341, 0.6587], ["N", "4a", 0.0963, 0.6961, 0.4285], ["N", "4a", 0.1001, 0.9803, 0.5565], ["N", "4a", 0.1241, 0.6784, 0.3337], ["N", "4a", 0.1528, 0.6603, 0.2455], ["H", "4a", 0.0307, 0.5133, 0.0852], ["H", "4a", 0.1924, 0.9745, 0.7095], ["H", "4a", 0.2172, 0.262, 0.3525], ["H", "4a", 0.2224, 0.3285, 0.5328]]}}, "values": {"formation_energy_eV_per_atom": -0.203, "energy_above_hull_meV_per_atom": 269, "cohesive_energy_eV_per_atom": 5.04, "band_gap_eV": 3.33, "gap_is_direct": false, "least_direct_gap_eV": 3.36, "density_g_per_cm3": 2.06, "volume_Å3_per_atom": 10.87, "magnetic_order": "none", "covalent_groups_of_non_metals_per_formula_unit": {"C6H4NO2": 1, "N3": 1}, "dimensions_of_bonding": 3, "is_polar": false, "nearest_neighbours_Å": {"C–H": 1.08, "N–N": 1.14, "C–O": 1.26, "C–N": 1.34, "C–C": 1.38, "Zn–N": 2.02}, "neighbours": {"Zn": "3 N (1 at 2.02, 1 at 2.03 and 1 at 2.04 Å) and 2 O at 2.05 and 2.15 Å [ZnN₃O₂ trigonal bipyramid]", "C1 and C4": "1 H at 1.08 Å, 1 N at 1.34 Å and 1 C at 1.38 to 1.39 Å (N–C–C 122°)", "C2": "2 O at 1.26 Å (126° apart) and 1 C at 1.50 Å", "C3": "3 C (2 at 1.39 and 1 at 1.50 Å)", "C5 and C6": "1 H at 1.08 Å and 2 C at 1.38 to 1.39 Å (C–C–C 119°)", "O1 and O2": "1 C at 1.26 Å and 1 Zn at 2.05 to 2.15 Å (C–O–Zn 121 to 139°)", "N1": "1 N at 1.21 Å and 2 Zn at 2.02 and 2.04 Å", "N2": "2 C at 1.34 Å (119° apart) and 1 Zn at 2.03 Å", "N3": "2 N at 1.14 and 1.21 Å (178° apart)", "N4": "1 N at 1.14 Å", "H1, H2, H3 and H4": "1 C at 1.08 Å"}, "shortest_distances_of_other_pairs_Å": {"Zn–Zn": 3.32}, "lowest_mixture_of_other_formulas": [{"formula": "C3H6N6", "space_group": "P2_1/c", "share_of_atoms": 0.588, "formation_energy_eV_per_atom": -0.23}, {"formula": "C", "share_of_atoms": 0.206}, {"formula": "ZnCO3", "space_group": "R-3c", "share_of_atoms": 0.147, "formation_energy_eV_per_atom": -1.623, "structure_is_from": "the Materials Project"}, {"formula": "ZnO", "space_group": "P6_3mc", "share_of_atoms": 0.059, "formation_energy_eV_per_atom": -1.665, "structure_is_from": "the Materials Project"}], "energy_above_that_mixture_meV_per_atom": 269}, "measured": ["Measured at an unlisted temperature: a = 5.995 Å, b = 10.540 Å and c = 12.586 Å (Chen, Acta Crystallographica E, 2005; COD 2205572). The relaxed volume is 7.1% smaller. In the measured cell, the relaxed fractional coordinates put every atom but H within 0.20 Å of its measured place, and every H within 0.28 Å. A measured place of H is often rough, above all where it was found with X-rays, which hardly see H and put it too near the atom that it is bonded to.", "Measured: volume 11.70 Å³/atom (293 K, diffraction)."], "notes_on_the_results": {"notes": ["DFT reaches this structure both by itself and after a learned potential has taken the relaxation's first steps. No distortion of lower symmetry was looked for, except any that an order of spins or orbitals brings, so the crystal may be unstable against one.", "Its volume ends 7% smaller than in the measured structure from which it began.", "Through its 2 O and 3 N, Zn shares corners with 2 Zn (Zn–N–Zn 109°). That count leaves out C.", "No moments survive from a start with parallel spins.", "The band gap is indirect, from Γ to a point near k = (0.33, 0, 0). The least direct gap lies at Γ. Here k is in the reciprocal axes of the conventional cell."]}, "run_times": {"relaxation_and_ground_state": ["The learned potential PET-MAD, first guess at the structure, which DFT may not use (68 atoms): 45 s on 4 vCPUs (AMD EPYC).", "r²SCAN+rVV10 single point, 3 runs (68 atoms): from 23 s (16 k-points, spin-polarised) to 24 s (60 k-points) on 16 vCPUs (AMD EPYC), summing to 71 s.", "r²SCAN+rVV10 relaxation, 2 runs (68 atoms): 19 s (8 k-points, 7 steps) and 41 s (16 k-points, 11 steps) on 16 vCPUs (AMD EPYC).", "r²SCAN+rVV10 single point with band energies, 2 runs (68 atoms, 16 k-points): 19 s (bands at 12 k-points) and 33 s (bands at 41 k-points) on 16 vCPUs (AMD EPYC).", "Together these used 52 vCPU-minutes."]}}